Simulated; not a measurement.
{"formula": "Cd2SeS", "space_group": "P-4m2", "property": "point defect", "of": {"defect": "Se vacancy"}, "method": {"name": "r²SCAN+rVV10 supercell at one k-point, searched from several starting structures in PBEsol, corrected for its size, and set against HSE06's band edges", "program": "VASP 6.6.1, with our DFT code for the band edges and the permittivity, and pydefect 0.10.1 for the correction", "known_error": "Seven anion vacancies' levels were 0.6 eV from measured ones on average; formation energies were 0.5 eV off for Schottky and Frenkel pairs, nearly all in halides, and a like calculation of neutral oxygen vacancies was 0.8 eV off."}, "notes": ["Charges from +2 to 0 were calculated, in a supercell of 48 atoms whose images lie 11.2 Å apart. There, at one mean-value k-point, away from Γ, VASP relaxed seven defect structures with PBEsol, and then, with r²SCAN+rVV10, the best at each charge that the defect held. A relaxation stops, often at its first step in the second functional, once it is predicted to gain under 4 meV more in the first or 8 meV in the second, and that gain is counted. One that runs out of steps may have up to 50 meV left. The size correction (after Kumagai and Oba) uses a static permittivity of 9.4.", "The remaining notes are on the crystal's structure and ground state.", "The gap in r²SCAN+rVV10 is typically 20 to 30% too narrow, by our tests."], "caution": "Some of these results are doubtful; see the notes after them.", "values": {"host_band_gap_eV": 1.76, "stable_charges": [2, 0], "further_charges_may_be_stable": true, "transition_levels": [{"charges": "+2/0", "above_valence_band_eV": 0.91, "below_conduction_band_eV": 0.85}], "formation_energy_with_fermi_level_at_valence_band_top_eV": {"+2": -0.51, "+1": 0.84, "0": 1.31}, "formation_energy_with_fermi_level_in_mid_gap_eV": 1.25, "growth_for_these_energies": {"favours_the_defect": "most", "chemical_potentials_from_elements_at_0_K_eV": {"Se": -1.45}, "in_equilibrium_with": ["the phases into which the crystal would decompose, in its place", "elemental Cd", "solid CdSe from the Materials Project"]}, "opposite_growth": {"chemical_potentials_from_elements_at_0_K_eV": {"Se": 0.0}, "in_equilibrium_with": ["the phases into which the crystal would decompose, in its place", "elemental Se"], "adds_to_formation_energy_eV": 1.45}, "capture_of_a_carrier": {"charge_before": 1, "captures": "electron", "zero_phonon_line_eV": 1.29, "relaxation_energy_eV": 0.97, "mean_phonon_energy_meV": 10, "huang_rhys_factor": 92.4, "classical_barrier_to_nonradiative_capture_eV": 0.03, "emission_peak_if_radiative_eV": null, "emission_width_at_300_K_eV": null}}, "structure": {"cell": {"a": 4.226, "c": 5.973}, "sites": [["Cd", "2g", 0, 0.5, 0.2621], ["Se", "1a", 0, 0, 0], ["S", "1c", 0.5, 0.5, 0.5]], "relaxed_in": "r²SCAN+rVV10", "starting_structure": "a calculated one from the Open Quantum Materials Database"}, "ground_state": {"method": "r²SCAN+rVV10", "program": "our DFT code", "energy_above_hull_meV_per_atom": 7, "magnetic_order": "none"}, "notes_on_the_results": {"notes": ["Aligned by the mean electrostatic potential, HSE06's valence-band top lies 0.31 eV below r²SCAN+rVV10's, and its conduction-band bottom 0.25 eV above r²SCAN+rVV10's, whose gap is 1.20 eV with the supercell's settings. Unless it is said below, a deep level stays put while those edges move, so its depth changes by that edge's shift.", "The level (+2/0) takes more than one electron at once (negative U), and there the charge +1 lies 0.44 eV higher.", "At a charge of +2, its 4 nearest Cd (at first 2.63 Å away) move about 0.55 Å outwards. At a charge of 0, its 4 nearest Cd (at first 2.63 Å away) move by up to 0.5 Å outwards and 0.7 Å inwards.", "These energies put the crystal 7 meV per atom above its competing phases of other formulas, which is within the functional's error, so it is taken as level with them, which narrows the chemical potentials' range or fixes them.", "At a charge of +1 the defect can capture an electron from the conduction-band bottom, which frees 1.29 eV. The atoms then move, by 12.3 amu^½ Å in mass-weighted distance, and give 0.97 eV to phonons, so the emission peaks at 0.32 eV. Of that relaxation, 0.10 eV is the correction for the cell's size, mostly for the ions' polarisation beyond it. The motion and its forces are only those within the cell. By the forces that set off that motion, the phonons' mean energy is 10 meV, and so the Huang–Rhys factor is 92. That makes the band 0.24 eV wide at half its height in the cold, and 0.53 eV at 300 K. The two states' parabolas cross 0.03 eV up, which is the classical barrier to capture without light. Any error in HSE06's gap passes into these energies. This capture is at the level (+1/0), 0.47 eV above the valence-band top and 1.29 eV below the conduction-band bottom. That isn't among the levels above, since the state at a charge of +1 misses being stable by 0.44 eV where it comes nearest. In that state, with one unpaired electron and 44% of the atoms' spin on two Cd and one S, its 4 nearest Cd (at first 2.63 Å away) move by up to 0.4 Å outwards and 0.3 Å inwards. Stiff modes rule the phonons' mean energy, so the Huang–Rhys factor is a lower bound. By these energies so much of what the capture frees goes to phonons that it would hardly give light, so its peak and width are only for information. In our tests in GaN, this method's emission peaks were 0.15 to 0.9 eV too low.", "No run was made at a negative charge, since the search stops where PBEsol shows no level of the defect's own for more electrons, so such a state isn't ruled out.", "With the Fermi level less than 0.25 eV above the valence-band top its energy is below zero, so it would form until it had pushed the Fermi level back."]}, "run_times": {"this_property": ["Our DFT code, r²SCAN single point, 2 runs (4 atoms): 4 s (96 k-points) and 8 s (392 k-points) on 4 vCPUs (AMD EPYC).", "Our DFT code, r²SCAN single point with band energies, 2 runs (4 atoms, 96 k-points): 6 s (bands at 3 k-points) and 7 s (bands at 78 k-points) on 4 vCPUs (AMD EPYC).", "Our DFT code, HSE06 single point with band energies (4 atoms, 245 k-points, bands at 1 k-point): 75 s on 16 vCPUs (Intel Xeon).", "Our DFT code, r²SCAN single point with band energies (4 atoms, 245 k-points, bands at 4 k-points): 10 s on 4 vCPUs (Intel Xeon).", "Our DFT code, r²SCAN DFPT Γ-point phonons, permittivity and Born charges with their ground state (4 atoms, 216 k-points, 1,000-point k-mesh for the density and further k-points of its own for the field's response): 3.3 min on 4 vCPUs (Intel Xeon).", "pydefect, finite-size charge corrections, 7 runs: 2 s each on 4 vCPUs (AMD EPYC), summing to 14 s.", "Its runs, timed or not, include those on the perfect crystal, and any on an element, but not those behind its hull of competing phases."]}}